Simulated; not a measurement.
{"molecule": "SBr2", "what": "The cross section and rate for the ionisation of sulfur dibromide by electrons, with its polarisability, in the gas", "formula": "Br2S", "about": "Each species is calculated as one molecule in vacuum, in its lowest form found. Molecules are chosen to fill series, and some have never been made.", "series": ["The ions of MBr2, in the gas", "The ions of SX2, in the gas", "The ions of SOₙBr2, in the gas", "The ions of SF₂₋ₙBrₙ, in the gas"], "method": {"structure": "The lowest form found of the neutral, a singlet, from starts that the learned potential OrbMol-v2 proposed. It was relaxed in ωB97X-D3(BJ), in PySCF.", "cross_section": "The binary-encounter-Bethe (BEB) model of Kim and Rudd (Phys. Rev. A 50, 3954), a formula with no fitted constant, on the binding and kinetic energies of Hartree–Fock orbitals from PySCF 2.15.1. Those are in def2-TZVP. The level with the largest share (94%) of the orbital that ωB97X-D3(BJ)'s ion lacks is moved to ωB97M-V's vertical ionisation energy, as is any that lies above that, and the others keep Hartree–Fock's energies, which are often too deep. The rates depend strongly on those levels, so they're rougher than the peak. It's the total over all the ions that a collision gives, but leaves out excitation followed by autoionisation. Orbitals of like energies are listed together. Atoms beyond Ne have that basis uncontracted, and SBKJC core potentials, after Huo and Kim (Chem. Phys. Lett. 319, 576). Ionisation from those cores is left out.", "on_G₀W₀'s_levels": "The same sum, on ωB97X-D3(BJ)'s orbitals in that basis, with their binding energies from PySCF's G₀W₀ (density-fitted, by analytic continuation), and with no level moved. Each estimates a band of the photoelectron spectrum, without spin–orbit coupling, though beyond about 20 eV a real band often breaks up into satellites. Levels that DFT puts deeper than 40 eV only keep DFT's energies, and are marked so. A level's make-up is Löwdin's, in the free atoms' orbitals.", "dipole_and_polarisability": "ωB97M-V without its VV10 term, in PySCF, with all electrons in x2c-TZVPPall and diffuse functions. The polarisability is the electronic part alone, from the dipole in small static fields."}, "checks_against_measurements": ["On 13 measured peak cross sections of main-group molecules (etchants, CO2 and halides of Si, Ga, Ge and Sn), BEB on Hartree–Fock's levels is off by a mean of 1.54 Å² (20.6%), and it misses the limits that were set beforehand (20% in values, 50% in their differences, and 85% of those with the right sign). Its mean signed error is -9.8%, and its largest is 3.71 Å². Its differences between related molecules are 38% off, and 10 of the 11 that are clearly not zero have the right sign. On those 13, BEB on G₀W₀'s levels is off by 22.7%, and misses the limits too. On 7 more (alcohols, oxides of nitrogen and C2H2), which are too few to judge, the two are off by 12.5% and 20.6%, or 16.1% and 19.5% with a rough value for SiMe4.", "The rates, and the cross sections away from the peak, aren't checked.", "On 240 measured photoelectron bands up to 20 eV, of 50 small closed-shell molecules with no metal (matched in order), G₀W₀ is off by a mean of 0.24 eV (1.6%) and at most 1.0 eV, which passes the limit of 3% that was set beforehand. On 58 measured first bands of closed shells, many with heavy atoms, G₀W₀ is off by a mean of 0.15 eV (1.3%) and at most 0.5 eV, which passes the limit of 3% that was set beforehand. Radicals' aren't checked.", "On 16 measured polarisabilities (of hydrides, halides, three metallocenes and OsO4), ωB97M-V is off by a mean of 0.31 Å³ (3.6%), which passes the limit of 6% that was set beforehand, as do its trends. It had no case like this one, so this counts as unchecked."], "vertical_ionisation_energy_eV": {"ωB97M-V": 9.26, "PBE0-D3(BJ)": 9.09, "r²SCAN-D4": 8.94, "B2GP-PLYP-D3(BJ)": 9.15, "CCSD(T)": 9.25}, "Hartree–Fock_orbitals_[binding_eV,kinetic_eV,electrons]": [[9.8, 21.6, 2, "moved to the ionisation energy"], [11.6, 19.8, 2], [11.9, 19.5, 2], [12.2, 18.6, 2], [14.2, 16.4, 2], [14.5, 17.1, 2], [15.4, 19.0, 2], [23.9, 15.4, 2], [28.8, 13.8, 2], [30.9, 10.8, 2]], "BEB_cross_section_Å²": {"10 eV": 0.146, "12 eV": 0.613, "15 eV": 2.22, "20 eV": 5.16, "30 eV": 8.6, "50 eV": 11.0, "70 eV": 11.2, "100 eV": 10.5, "200 eV": 7.84, "500 eV": 4.38, "1000 eV": 2.6}, "its_peak": {"eV": 62, "Å²": 11.2}, "BEB_rate_coefficient_for_Maxwellian_electrons_m³_per_s": {"kT = 2 eV": {"value": 3.8e-16, "with_the_methods'_highest_and_lowest_ionisation_energies": [3.8e-16, 4.4e-16]}, "kT = 3 eV": {"value": 3e-15, "with_the_methods'_highest_and_lowest_ionisation_energies": [3e-15, 3.2e-15]}, "kT = 5 eV": {"value": 1.8e-14, "with_the_methods'_highest_and_lowest_ionisation_energies": [1.8e-14, 1.9e-14]}, "kT = 10 eV": {"value": 8.8e-14, "with_the_methods'_highest_and_lowest_ionisation_energies": [8.8e-14, 9.1e-14]}}, "on_G₀W₀'s_levels": {"G₀W₀_levels_[binding_eV,kinetic_eV,electrons,make-up]": [[9.3, 21.8, 2, "55% S 3p, 45% Br 4p"], [11.1, 19.9, 2, "99% Br 4p"], [11.5, 19.2, 4, "91% Br 4p"], [13.2, 16.3, 2, "55% Br 4p, 44% S 3p"], [13.8, 17.3, 2, "49% Br 4p, 41% S 3p"], [14.8, 19.2, 2, "58% Br 4p, 33% S 3p"], [21.2, 15.6, 2, "49% S 3s, 36% Br 4s"], [25.0, 14.0, 2, "89% Br 4s"], [26.6, 11.0, 2, "58% Br 4s, 31% S 3s"]], "BEB_cross_section_Å²": {"10 eV": 0.136, "12 eV": 0.788, "15 eV": 2.71, "20 eV": 5.87, "30 eV": 9.64, "50 eV": 12.1, "70 eV": 12.2, "100 eV": 11.4, "200 eV": 8.44, "500 eV": 4.69, "1000 eV": 2.78}, "its_peak": {"eV": 60, "Å²": 12.3}, "BEB_rate_coefficient_for_Maxwellian_electrons_m³_per_s": {"kT = 2 eV": 4.5e-16, "kT = 3 eV": 3.5e-15, "kT = 5 eV": 2.1e-14, "kT = 10 eV": 1e-13}, "agreement": "Its first level, at 9.30 eV, is within 1% of ωB97M-V's vertical ionisation energy without its spin–orbit shift. Its peak is 10% above that on Hartree–Fock's levels, and its rate at kT = 3 eV is 17% above theirs."}, "in_ωB97M-V": {"dipole_moment_D": 0.05, "mean_polarisability_Å³": 9.98}, "atoms_in_ωB97X-D3(BJ)_Å": "S 0.000 0.000 0.000; Br -1.582 -0.780 -1.254; Br -0.848 1.837 0.770", "run_times": ["ωB97X-D3(BJ) relaxations of a neutral species, with its vibrations, and its single points in four functionals and with spin–orbit coupling, and its ions at that structure, its Hartree–Fock orbitals and its dipole in small fields, in PySCF (3 atoms): 168 s on 4 vCPUs (AMD EPYC).", "ωB97X-D3(BJ) single points of a neutral and its cation, with the neutral's Hartree–Fock orbitals and G0W0 levels, in PySCF (3 atoms): 41 s on 4 vCPUs (AMD EPYC)."]}